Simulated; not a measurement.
{"formula": "SrAl2Ge2O8", "space_group": "P-3", "property": "Seebeck coefficient against doping and temperature", "of": {"carriers": "electrons"}, "method": {"name": "Boltzmann equation at a constant relaxation time, on HSE06's bands with spin–orbit coupling, as our own script fitted them to its levels and r²SCAN's", "program": "The DFT code and BoltzTraP2 26.3.1", "known_error": "In our only tests with gaps over 1 eV in r²SCAN, on three oxides and TiCoSb, whose gaps reach 2.2 eV, it fell short of all 14 measured coefficients, typically by a third."}, "notes": ["BoltzTraP2 interpolated the bands from 110 k-points that symmetry leaves distinct, and misses further points near the edges by about 1 meV.", "Each mass is that of one parabolic band with as many electrons and the same conductivity or Seebeck coefficient.", "The values without an axis are for grains of all orientations side by side.", "While one sign of carrier conducts, the coefficient depends on how the relaxation time changes with energy, and not on its length. The second set of values has scattering in proportion to the density of states, which in doped crystals missed measurements by more, nearly always falling short, and sometimes had the wrong sign.", "The highest power factor is sought among the dopings of 10¹⁷ to 10²¹ per cm³ that give the coefficient the carriers' own sign, and leave the Fermi level within 0.5 eV of the gap.", "Doping only moves the Fermi level in the static crystal's bands, which is crude at 10²¹ per cm³. Phonon drag and polarons are left out, and whether the crystal can be so doped or so heated isn't calculated.", "The remaining notes are on the crystal's structure and ground state.", "The gap in r²SCAN is typically 20 to 30% too narrow, by our tests."], "caution": "Some of these results are doubtful; see the notes after them.", "values": {"net_doping_per_cm3": [1e+18, 1e+19, 1e+20, 1e+21], "seebeck_coefficient_microvolt_per_K": {"300 K": [-389, -199, -61, null], "600 K": [-478, -283, -113, null], "900 K": [-532, -335, -154, null]}, "seebeck_coefficient_with_scattering_by_density_of_states_microvolt_per_K": {"300 K": [-340, -158, -39, null], "600 K": [-430, -237, -78, null], "900 K": [-482, -287, -112, null]}, "seebeck_coefficient_by_axis_microvolt_per_K": {"a": {"300 K": [-389, -199, -61, null], "600 K": [-478, -283, -113, null], "900 K": [-532, -335, -154, null]}, "c": {"300 K": [-388, -198, -61, null], "600 K": [-478, -283, -113, null], "900 K": [-531, -335, -153, null]}}, "conductivity_over_relaxation_time_1e18_per_ohm_m_s": {"300 K": [0.063, 0.63, 6.0, null], "600 K": [0.061, 0.61, 5.9, null], "900 K": [0.06, 0.6, 5.8, null]}, "conductivity_over_relaxation_time_by_axis_1e18_per_ohm_m_s": {"a": {"300 K": [0.065, 0.64, 6.2, null], "600 K": [0.063, 0.63, 6.1, null], "900 K": [0.062, 0.62, 6.0, null]}, "c": {"300 K": [0.06, 0.59, 5.7, null], "600 K": [0.058, 0.58, 5.6, null], "900 K": [0.057, 0.56, 5.5, null]}}, "fermi_level_above_the_conduction_band_bottom_eV": {"300 K": [-0.05, 0.02, 0.17, null], "600 K": [-0.16, -0.03, 0.16, null], "900 K": [-0.29, -0.1, 0.13, null]}, "conductivity_mass_in_electron_masses": {"300 K": [0.45, 0.45, 0.47, null], "600 K": [0.46, 0.46, 0.48, null], "900 K": [0.47, 0.47, 0.48, null]}, "seebeck_mass_in_electron_masses": {"300 K": [0.44, 0.44, 0.45, null], "600 K": [0.44, 0.44, 0.45, null], "900 K": [0.45, 0.45, 0.45, null]}, "highest_power_factor_over_relaxation_time_1e10_W_per_m_K2_s": {"300 K": 2.8, "600 K": 7.7, "900 K": 14}, "doping_at_that_power_factor_per_cm3": {"300 K": 3e+19, "600 K": 7e+19, "900 K": 1e+20}, "seebeck_coefficient_at_that_power_factor_microvolt_per_K": {"300 K": -130, "600 K": -132, "900 K": -133}, "gap_of_these_bands_eV": 5.73}, "structure": {"cell": {"a": 5.314, "c": 7.766}, "sites": [["Sr", "1a", 0, 0, 0], ["Al", "2d", "1/3", "2/3", 0.2815], ["Ge", "2d", "1/3", "2/3", 0.7194], ["O", "2d", "1/3", "2/3", 0.5006], ["O", "6g", -0.0007, 0.392, 0.1964]], "relaxed_in": "r²SCAN", "starting_structure": "a calculated one, made by putting other elements into a structure from the Materials Project or the Crystallography Open Database and relaxing it with the learned potential PET-OMat"}, "ground_state": {"method": "r²SCAN", "program": "dft", "energy_above_hull_meV_per_atom": 12, "magnetic_order": "none"}, "notes_on_the_results": {"notes": ["The bands are r²SCAN's, corrected by a fit to HSE06's own levels at 44 k-points. Near the edges the fit misses a point that is left out of it by about 1 meV, on average.", "The bands have a gap of 5.73 eV, against a gap of 4.56 eV in r²SCAN with spin–orbit coupling.", "Within 0.3 eV of their bottom, the conduction bands have minima at Γ (one valley).", "A null Seebeck coefficient at one doping is where the Fermi level would lie over 0.5 eV beyond the gap, which wasn't calculated."]}, "run_times": {"this_property": ["r²SCAN+SOC single point with band energies, 5 runs (13 atoms, 48 k-points): from 6 s (bands at 8 k-points) to 19 s (bands at 70 k-points) on 16 vCPUs (AMD EPYC), summing to 58 s.", "Gaussian-process model of a hybrid's correction to the bands, 3 runs: 1 to 2 s each on 4 vCPUs (AMD EPYC), summing to 4 s.", "HSE06+SOC single point with band energies, 2 runs (13 atoms, 24 k-points, light settings): 2.0 min (bands at 16 k-points) and 2.1 min (bands at 20 k-points) on 16 vCPUs (AMD EPYC).", "BoltzTraP2, band interpolation and Boltzmann transport (13 atoms, 11 bands, 110 irreducible k-points): 7 s on 4 vCPUs (AMD EPYC).", "BoltzTraP2, band interpolation and search for valleys (13 atoms, 11 bands, 110 irreducible k-points): 3 s on 4 vCPUs (AMD EPYC).", "Together these used 81 vCPU-minutes."]}}